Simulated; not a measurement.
{"formula": "CuInSe2", "space_group": "I-42m", "property": "Pockels effect", "method": {"name": "r²SCAN perturbation theory for χ⁽²⁾, the Raman tensors and the Born charges, and r²SCAN+rVV10 finite displacements for the vibrations at Γ, in a clamped cell at 0 K and at low optical frequency", "program": "The DFT code, with our own scripts for combining those by Veithen, Gonze and Ghosez's formula", "known_error": "In our tests on three crystals whose gaps in r²SCAN are under 1.5 eV, CdSe's r was 0.9 times the measured one, GaAs's 1.4 times, and CuCl's had the wrong sign."}, "notes": ["r is in Voigt's notation, with x, y and z along a, b and c. Symmetry gives the entries that aren't listed, and all change sign in the inverted crystal.", "Each largest value is over all polarisations of the light and directions of the field. The field's sense, which isn't given, is the one that makes r positive, and its parts' signs follow that.", "A field E changes the refractive index n by −n³rE/2.", "Copper's filled 3d levels lie too high in r²SCAN, which often makes the gap far too narrow, so the electrons' response may be several times too large.", "The remaining notes are on the crystal's structure and ground state.", "r²SCAN+rVV10 puts Cu's and Ag's filled d levels too high, so such a compound's gap is typically 0.6 to 1.1 eV too narrow, and can close."], "values": {"largest_r_pm_per_V": 4.93, "largest_n3r_pm_per_V": 90.5, "largest_n3r_over_the_permittivity_along_the_field_pm_per_V": 8.16, "of_the_largest_r": {"light_polarised": "at θ = 48° from z and φ = 45° from x", "field": "at θ = 71° from z and φ = 45° from x", "electrons_part_pm_per_V": 2.65, "ions_part_pm_per_V": 2.28, "clamped_permittivity_along_the_field": 11.1, "vibrations_that_give_most": [{"frequency_cm-1": 47, "part_pm_per_V": 2.58, "kinetic_energy": "54% on Se, 30% on Cu and 16% on In"}]}, "r_pm_per_V": {"r41": 4.7, "r63": 2.84}, "electrons_parts_pm_per_V": {"r41": 2.37, "r63": 2.4}, "ions_parts_pm_per_V": {"r41": 2.33, "r63": 0.44}, "refractive_indices_for_light_polarised": {"across c": 2.628, "along c": 2.649}}, "measured": ["Measured on CuInSe2 (chalcopyrite, I-42d): refractive index 2.937 (single crystal, at 1378 nm, in the basal plane, 300 K, spectroscopic ellipsometry).", "Measured on CuInSe2 (I-42d): refractive index 2.95 (at 1378 nm, along c, spectroscopic ellipsometry)."], "structure": {"cell": {"a": 5.754, "c": 12.373}, "sites": [["Cu", "4e", 0, 0, 0.1001], ["In", "4d", 0, 0.5, 0.25], ["Se", "8i", 0.2231, 0.2231, 0.3831]], "relaxed_in": "r²SCAN+rVV10", "starting_structure": "a calculated one from the Open Quantum Materials Database"}, "ground_state": {"method": "r²SCAN+rVV10", "program": "dft", "energy_above_hull_meV_per_atom": 92, "magnetic_order": "none"}, "notes_on_the_results": {"notes": ["The electrons' response keeps r²SCAN's own gap, which is about 1.4 eV on its k-mesh, though a mesh can miss the band edges. The cell is clamped, as above its acoustic resonances, so the part that a piezoelectric strain adds is left out.", "The product n³r is largest for about the same light and field as r.", "The ratio of n³r to the clamped permittivity along the field is largest for about the same light and field as r.", "The remaining notes are on the crystal's structure and ground state.", "The crystal lies 92 meV per atom above another structure of this formula, a measured one (COD 1563481) in space group I-42d."]}, "run_times": {"this_property": ["r²SCAN DFPT Raman tensors and χ⁽²⁾ with their ground state (8 atoms, 4×4×4 k-mesh, 6×6×6 k-mesh for the density and further k-points of its own for the field's response): 1.9 min on 16 vCPUs (AMD EPYC).", "r²SCAN+rVV10 finite-difference Γ-point phonons with their ground state (8 atoms, 75 k-points): 35 s on 16 vCPUs (AMD EPYC).", "r²SCAN DFPT permittivity and Born charges with their ground state (8 atoms, 75 k-points, further k-points of its own for the field's response): 64 s on 4 vCPUs (AMD EPYC).", "Together these used 44 vCPU-minutes."]}}